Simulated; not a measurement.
{"formula": "ScPtAuIn", "space_group": "F-43m", "property": "orbital make-up of the electronic states", "method": {"name": "r²SCAN, with Löwdin's projections of the states", "program": "our DFT code", "known_error": "In our tests on 61 crystals, our DFT code and VASP agreed within 0.05 eV on a centre and 1 point on a share nine times in ten, but another choice of orbitals often changes a share by 10 to 60% of itself, and typically moves a centre by 0.1 eV, or by 0.3 for an early metal's d and 0.7 for a metal's p."}, "notes": ["Our DFT code projects the states on free atoms' orbitals, made orthogonal by Löwdin's method, and our own script averages over energy, so counts and shares are approximate.", "A shell's centre is the mean energy of the middle 80% of its filled states, over all its element's atoms, and its marks are the means around their 10% and 90% points. Its count includes its share of the bonds, so a formally empty shell has one too.", "Energies are from the Fermi level, and states are counted down to −12 eV, or −17 for Sc 3d, In 5s and In 5p. A shell may have gaps between its marks, so its centre is a mean and needn't be a level. Weight in a distant band can pull a mark far out, and the centre too.", "Densities of states are of both spins, and are converged to about 5%, except beside narrow peaks and in dips. Those at the Fermi level are averaged over about 0.1 eV, so beside a steep edge they take in its tail.", "The rest of the states lies in shells that aren't named, such as most elements' outer s, or in no orbital, as between the atoms. Most metals' empty p shells aren't projected on, so their neighbours' counts and shares take in part of that weight.", "The d shell of Sc is wide enough to take in part of the neighbours' states, so its weight in the filled states and at the Fermi level can be too high.", "These states are calculated without spin–orbit coupling, which would split Au 5d, In 5p and Pt 5d."], "values": {"filled_shells": {"Sc 3d": {"electrons_per_atom": 1.8, "centre_eV": -2.76, "lower_mark_eV": -6.1, "upper_mark_eV": -0.3}, "Pt 5d": {"electrons_per_atom": 9.1, "centre_eV": -3.27, "lower_mark_eV": -4.9, "upper_mark_eV": -1.9}, "Au 5d": {"electrons_per_atom": 9.6, "centre_eV": -5.25, "lower_mark_eV": -6.1, "upper_mark_eV": -3.6}, "In 5s": {"electrons_per_atom": 1.2, "centre_eV": -6.51, "lower_mark_eV": -8.8, "upper_mark_eV": -1.5}, "In 5p": {"electrons_per_atom": 2.5, "centre_eV": -3.72, "lower_mark_eV": -6.7, "upper_mark_eV": -0.6}}, "states_at_the_fermi_level_per_eV_per_atom": 0.45, "mean_states_per_eV_per_atom_in_ranges_from_the_fermi_level": {"−1.5 to 0 eV": 0.44, "−0.3 to 0 eV": 0.44, "0 to 0.3 eV": 0.46, "0 to 1.5 eV": 0.39}, "shares_at_the_fermi_level_percent": {"Sc 3d": 39, "In 5p": 24, "Pt 5d": 15, "Au 5d": 5, "In 5s": 3, "the rest": 14}, "states_at_the_fermi_level_per_eV_per_atom_of_its_element": {"Sc 3d": 0.69, "Pt 5d": 0.27, "Au 5d": 0.098, "In 5s": 0.055, "In 5p": 0.42}}, "structure": {"cell": {"a": 6.642}, "sites": [["Sc", "4a", 0, 0, 0], ["Pt", "4c", 0.25, 0.25, 0.25], ["Au", "4d", 0.75, 0.75, 0.75], ["In", "4b", 0.5, 0.5, 0.5]], "relaxed_in": "r²SCAN", "starting_structure": "a calculated one from the Open Quantum Materials Database"}, "ground_state": {"method": "r²SCAN", "program": "our DFT code", "energy_above_hull_meV_per_atom": 55, "magnetic_order": "none"}, "notes_on_the_results": {"notes": ["Within 1.5 eV of the Fermi level the density of states, per eV and atom and averaged over about 0.1 eV, is highest (0.52) at +0.40 eV. Within 1.5 eV of the Fermi level it is lowest (0.26) at +1.05 eV."]}, "run_times": {"this_property": ["Our DFT code, r²SCAN single point with density of states (4 atoms, 9×9×9 k-mesh, 17×17×17 k-mesh for the density of states): 17 s on 4 vCPUs (AMD EPYC)."]}}